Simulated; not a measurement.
{"formula": "C10H15LiO2S", "space_group": "P-1", "property": "relaxed structure and formation energy", "method": {"name": "r²SCAN+rVV10", "program": "dft", "known_error": "On molecular and organic crystals with hydrogen in our tests, none with a Hubbard U, it put 14 formation energies 0.1 eV per atom below their measured enthalpies, and made volumes 5% too small, on average. Its competing phases and elements may have used any of our builds. Put on one zero, their energies agreed within 0.13 meV per atom in nine of ten, but about one magnetic run in fifty ended in another state."}, "notes": ["The hull is built from a list of measured and predicted phases of these elements, in the same method. Most of those were relaxed by a learned potential and then loosely by DFT, which in a few left the potential's cell as it was.", "The formation energy leaves out zero-point energy, which matters with so much hydrogen.", "The cohesive energy is relative to free atoms, and not to free molecules.", "An organic compound can lie far above the hull and still keep, since its bonds change only over high barriers.", "The groups are judged by their atoms' distances, and leave out bonds to metals.", "A label such as H1 counts that element's sites, in the structure's order.", "The formation energy is relative to bcc Li, H₂ molecules, graphite, O₂ molecules and orthorhombic S₈.", "Our list of phases has no other structure of this formula, so none was compared.", "In a crystal of molecules, the gap in r²SCAN+rVV10 was typically 35 to 45% narrower than by G₀W₀ in our tests."], "values": {"formation_energy_eV_per_atom": -0.199, "energy_above_hull_meV_per_atom": 227, "cohesive_energy_eV_per_atom": 4.42, "band_gap_eV": 4.2, "gap_is_direct": true, "least_direct_gap_eV": 4.2, "density_g_per_cm3": 1.31, "volume_Å3_per_atom": 9.0, "magnetic_order": "none", "covalent_groups_of_non_metals_per_formula_unit": {"C4H8O": 1, "C6H7OS": 1}, "dimensions_of_bonding": 0, "is_polar": false, "nearest_neighbours_Å": {"H–C": 1.08, "C–C": 1.37, "C–O": 1.42, "C–S": 1.72, "Li–O": 1.93}, "neighbours": {"Li": "2 O at 1.93 and 1.95 Å and 2 C at 2.14 and 2.20 Å [LiO₂C₂, with angles of 87, 112, 114 and 118°; 2 more C at 2.75 to 2.83 Å]", "H1, H2, H3, H4, H5, H6, H7, H8, H9, H10, H11, H12, H13, H14 and H15": "1 C at 1.08 to 1.10 Å", "C1, C5 and C8": "2 H at 1.09 to 1.10 Å (107 to 110° apart), 1 O at 1.43 to 1.44 Å and 1 C at 1.50 to 1.54 Å (O–C–C 104 to 110°)", "C2": "1 H at 1.08 Å and 2 C at 1.37 and 1.42 Å (C–C–C 113°)", "C3": "3 C (1 at 1.39, 1 at 1.42 and 1 at 1.50 Å)", "C4": "1 C at 1.39 Å, 1 S at 1.72 Å (C–C–S 106°) and 2 Li at 2.14 and 2.20 Å", "C6": "1 H at 1.08 Å, 1 C at 1.37 Å and 1 S at 1.72 Å (C–C–S 109°)", "C7 and C9": "2 H at 1.09 Å (109° apart) and 2 C at 1.52 to 1.54 Å (C–C–C 104°)", "C10": "3 H (1 at 1.09 and 2 at 1.10 Å) and 1 O at 1.42 Å", "O1 and O2": "2 C at 1.42 to 1.44 Å (105 to 112° apart) and 1 Li at 1.93 to 1.95 Å", "S": "2 C at 1.72 Å (97° apart)"}, "shortest_distances_of_other_pairs_Å": {"Li–Li": 2.44}, "lowest_mixture_of_other_formulas": [{"formula": "CH4", "space_group": "I-43m", "share_of_atoms": 0.466, "formation_energy_eV_per_atom": -0.258, "structure_is_from": "the Materials Project"}, {"formula": "C", "share_of_atoms": 0.252}, {"formula": "Li2S·5H2O", "space_group": "Cmcm", "share_of_atoms": 0.248, "formation_energy_eV_per_atom": -1.161, "structure_is_by_analogy": true}, {"formula": "LiSH", "space_group": "P4_2/mbc", "share_of_atoms": 0.021, "formation_energy_eV_per_atom": -0.87, "structure_is_from": "the Materials Project"}, {"formula": "S", "share_of_atoms": 0.014}], "energy_above_that_mixture_meV_per_atom": 227}, "structure": {"cell": {"a": 8.164, "b": 8.022, "c": 9.783, "alpha": 100.91, "beta": 108.53, "gamma": 112.99}, "sites": [["Li", "2i", 0.0889, 0.4276, 0.4558], ["H", "2i", 0.0498, 0.0345, 0.1509], ["H", "2i", 0.0723, 0.7199, 0.0688], ["H", "2i", 0.0762, 0.2712, 0.1717], ["H", "2i", 0.1223, 0.119, 0.6829], ["H", "2i", 0.1496, 0.95, 0.5568], ["H", "2i", 0.2736, 0.8628, 0.959], ["H", "2i", 0.2821, 0.09, 0.0185], ["H", "2i", 0.3175, 0.4489, 0.0541], ["H", "2i", 0.3368, 0.8856, 0.4554], ["H", "2i", 0.3602, 0.7606, 0.2988], ["H", "2i", 0.3781, 0.9284, 0.7731], ["H", "2i", 0.3782, 0.247, 0.4941], ["H", "2i", 0.4397, 0.1736, 0.8573], ["H", "2i", 0.4381, 0.1442, 0.3512], ["H", "2i", 0.4526, 0.3761, 0.3767], ["C", "2i", 0.0078, 0.868, 0.8205], ["C", "2i", 0.0173, 0.3441, 0.8748], ["C", "2i", 0.0616, 0.6481, 0.2749], ["C", "2i", 0.0751, 0.4467, 0.6724], ["C", "2i", 0.145, 0.9921, 0.6676], ["C", "2i", 0.2192, 0.4324, 0.9419], ["C", "2i", 0.2318, 0.9643, 0.9184], ["C", "2i", 0.2797, 0.7413, 0.371], ["C", "2i", 0.3207, 0.0238, 0.8065], ["C", "2i", 0.4753, 0.2797, 0.4361], ["O", "2i", 0.021, 0.1688, 0.3373], ["O", "2i", 0.3232, 0.6246, 0.4554], ["S", "2i", 0.3033, 0.525, 0.8179]], "relaxed_in": "r²SCAN+rVV10", "before_relaxation": {"source": "a measured one from the Crystallography Open Database", "space_group": "P-1", "cell": {"a": 8.047, "b": 8.266, "c": 10.044, "alpha": 101.31, "beta": 106.61, "gamma": 113.6}, "sites": [["Li", "2i", 0.0873, 0.4276, 0.452], ["H", "2i", 0.0442, 0.0504, 0.1525], ["H", "2i", 0.0488, 0.6979, 0.0772], ["H", "2i", 0.0657, 0.2553, 0.1644], ["H", "2i", 0.1272, 0.0942, 0.6792], ["H", "2i", 0.1695, 0.9517, 0.5775], ["H", "2i", 0.2648, 0.862, 0.9429], ["H", "2i", 0.2732, 0.0625, 0.0011], ["H", "2i", 0.3122, 0.4457, 0.019], ["H", "2i", 0.3325, 0.8579, 0.4148], ["H", "2i", 0.3368, 0.7179, 0.2821], ["H", "2i", 0.3884, 0.9485, 0.7776], ["H", "2i", 0.3949, 0.2671, 0.5155], ["H", "2i", 0.4218, 0.1569, 0.85], ["H", "2i", 0.4353, 0.1572, 0.3892], ["H", "2i", 0.4491, 0.3575, 0.3966], ["C", "2i", 0.0066, 0.863, 0.8196], ["C", "2i", 0.0277, 0.3562, 0.8711], ["C", "2i", 0.0556, 0.6381, 0.2729], ["C", "2i", 0.0775, 0.4469, 0.6668], ["C", "2i", 0.1481, 0.983, 0.6693], ["C", "2i", 0.2294, 0.4369, 0.9259], ["C", "2i", 0.2293, 0.9544, 0.9117], ["C", "2i", 0.2759, 0.7236, 0.3545], ["C", "2i", 0.323, 0.0209, 0.8046], ["C", "2i", 0.4735, 0.2818, 0.4557], ["O", "2i", 0.0189, 0.1756, 0.3331], ["O", "2i", 0.3207, 0.6257, 0.4486], ["S", "2i", 0.3101, 0.5202, 0.7996]]}}, "measured": ["Measured at 100 K: a = 8.047 Å, b = 8.266 Å, c = 10.044 Å, α = 101.31°, β = 106.61° and γ = 113.60° (Journal of Organic Chemistry, 2005; COD 4020401). The relaxed volume is 4.9% smaller. In the measured cell, the relaxed fractional coordinates put every atom but H within 0.21 Å of its measured place, and every H within 0.42 Å. A measured place of H is often rough, above all where it was found with X-rays, which hardly see H and put it too near the atom that it is bonded to."], "notes_on_the_results": {"notes": ["DFT reaches this structure both by itself and after a learned potential has taken the relaxation's first steps. No distortion of lower symmetry was looked for, except any that an order of spins or orbitals brings, so the crystal may be unstable against one.", "The strongest bonds, judged by their lengths, form separate Li₂H₃₀C₂₀O₄S₂ groups, and the shortest contact between those is H–H at 2.30 Å. Between atoms other than H it is C–O at 3.21 Å.", "No moments survive from a start with parallel spins.", "The band gap is direct, at the zone-boundary point k = (0.5, −0.5, 0). The conduction bands are as low at the zone-boundary point k = (0.5, 0, 0), to within 0.01 eV. Here k is in the reciprocal axes of the conventional cell."]}, "run_times": {"relaxation_and_ground_state": ["The learned potential PET-MAD, first guess at the structure, which DFT may not use (58 atoms): 58 s on 4 vCPUs (AMD EPYC).", "r²SCAN+rVV10 single point, 2 runs (58 atoms, 18 k-points, spin-polarised): 11 to 12 s each on 16 vCPUs (AMD EPYC).", "r²SCAN+rVV10 relaxation, 5 runs (58 atoms): from 10 s (18 k-points, 2 steps) to 42 s (18 k-points, 15 steps) on 16 vCPUs (AMD EPYC), summing to 2.4 min.", "r²SCAN+rVV10 single point with band energies, 2 runs (58 atoms, 18 k-points): 14 s (bands at 38 k-points) and 29 s (bands at 98 k-points) on 16 vCPUs (AMD EPYC).", "Together these used 60 vCPU-minutes."]}}